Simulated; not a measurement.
{"formula": "TaCl5", "space_group": "C2/m", "property": "relaxed structure and ground state", "method": {"name": "r²SCANh", "program": "dft", "in_general": "The crystal is relaxed with density functional theory in a plane-wave PAW code, using r²SCANh, a hybrid of r²SCAN with a tenth of exact exchange, with spin. DFT starts from a learned potential's guess (PET-MAD or PET-OMat) where that lies near the starting structure, and from the starting structure too where the guess goes far. A few collinear magnetic orders are tried wherever a moment survives, and the relaxation keeps the starting symmetry unless such an order lowers it. All this is at 0 K, for perfectly ordered crystals, without zero-point energy, spin–orbit coupling, a Hubbard U or long-range dispersion forces. Here r²SCAN relaxes each crystal first and searches its magnetic orders. r²SCANh then relaxes it again on a coarser k-mesh, and its energy is corrected to the usual mesh by the change that r²SCAN shows between the two. That leaves an error of about 2 meV per atom in an insulator, and up to 20 in a metal. Where both functionals give a crystal no moments and a gap of over 0.15 eV, and r²SCAN shows that the coarser mesh displaces its structure, that is corrected in the same way."}, "structure": {"cell": {"a": 18.939, "b": 18.126, "c": 6.038, "beta": 90.62}, "sites": [["Ta", "4g", 0, 0.1091, 0], ["Ta", "8j", 0.1668, 0.3908, 0.4786], ["Cl", "4i", 0.0497, 0, 0.2184], ["Cl", "4i", 0.2835, 0, 0.7363], ["Cl", "4i", 0.383, 0, 0.3069], ["Cl", "8j", 0.0539, 0.1881, 0.2366], ["Cl", "8j", 0.0684, 0.403, 0.2529], ["Cl", "8j", 0.0985, 0.0968, 0.7814], ["Cl", "8j", 0.1129, 0.312, 0.7121], ["Cl", "8j", 0.2207, 0.3119, 0.2453], ["Cl", "8j", 0.2347, 0.0969, 0.2962]], "relaxed_in": "r²SCANh", "starting_structure": "a measured one from the Crystallography Open Database", "before_relaxation": {"space_group": "C2/m", "cell": {"a": 18.278, "b": 17.766, "c": 5.85, "beta": 90.62}, "sites": [["Ta", "4g", 0, 0.1106, 0], ["Ta", "8j", 0.1667, 0.3893, 0.4772], ["Cl", "4i", 0.052, 0, 0.225], ["Cl", "4i", 0.2806, 0, 0.7446], ["Cl", "4i", 0.3858, 0, 0.3014], ["Cl", "8j", 0.056, 0.1915, 0.2408], ["Cl", "8j", 0.0651, 0.4019, 0.244], ["Cl", "8j", 0.1021, 0.0974, 0.7735], ["Cl", "8j", 0.1109, 0.3089, 0.7155], ["Cl", "8j", 0.2226, 0.3087, 0.2389], ["Cl", "8j", 0.2316, 0.0976, 0.2893]]}}, "values": {"volume_Å3_per_atom": 28.79, "density_g_per_cm3": 3.44, "formation_energy_eV_per_atom": -1.601, "band_gap_eV": 3.88, "least_direct_gap_eV": 3.89, "magnetic_order": "none"}, "measured": ["Measured at 193 K: a = 18.278 Å, b = 17.766 Å, c = 5.850 Å and β = 90.62° (Rabe and Müller, Zeitschrift für Kristallographie - New Crystal Structures 215, 1, 2000; COD 8101222). The relaxed volume is 9.1% larger. In the measured cell, the relaxed fractional coordinates put every atom within 0.09 Å of its measured place."], "notes_on_the_results": {"notes": ["Relaxed TaCl₅: space group C2/m, 36 atoms in the primitive cell, 28.79 Å³ per atom, 3.44 g/cm³", "Neighbours: Ta1 and Ta2 have 6 Cl at 2.26 to 2.55 Å [TaCl₆ octahedron, uneven bonds, angles 78 to 101°]. Cl1, Cl2 and Cl3 have 2 Ta at 2.55 Å (102° apart). Cl4, Cl5, Cl6, Cl7, Cl8 and Cl9 have 1 Ta at 2.26 to 2.31 Å. The shortest Ta–Ta distance is 3.96 Å.", "The strongest bonds, judged by their lengths, form separate Ta₂Cl₁₀ groups, and the shortest contact between those is Cl–Cl at 3.76 Å.", "Formation energy: −1.601 eV per atom, from bcc Ta (space group Im-3m) and Cl₂ molecules.", "Magnetism: no moments.", "r²SCAN had relaxed the crystal to 28.70 Å³ per atom.", "Band gap (r²SCANh): 3.88 eV, indirect, from Γ to the zone-boundary point k = (1, 0, 0). The least direct gap is 3.89 eV, at Γ. On this structure r²SCAN's gap is 3.14 eV, and its least direct gap is 3.15 eV. Here k is in the reciprocal axes of the conventional cell."]}, "run_times": {"this_calculation": ["The learned potential PET-MAD, first guess at the structure, which DFT may not use (36 atoms): 17 s on 4 vCPUs (AMD EPYC).", "r²SCAN single point, 2 runs (36 atoms): 11 s (12 k-points, spin-polarised) and 17 s (40 k-points) on 16 vCPUs (AMD EPYC).", "r²SCAN single point (36 atoms, 4 k-points): 10 s on 4 vCPUs (AMD EPYC).", "r²SCAN relaxation, 2 runs (36 atoms): 15 s (40 k-points, 2 steps) and 24 s (12 k-points, 7 steps) on 16 vCPUs (AMD EPYC).", "r²SCANh relaxation (36 atoms, 4 k-points, 7 steps): 71 s on 16 vCPUs (AMD EPYC).", "r²SCAN single point with band energies, 2 runs (36 atoms, 12 k-points): 15 s (bands at 24 k-points) and 29 s (bands at 20 k-points) on 16 vCPUs.", "r²SCANh single point with band energies (36 atoms, 6 k-points, bands at 1 k-point): 41 s on 32 vCPUs (AMD EPYC).", "Together these used 72 vCPU-minutes."]}}